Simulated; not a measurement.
{"material": "amorphous SiO₂/largely crystalline HfO₂ with an oxide layer of 50% Ga and 50% Sc", "family": "dipole layers between amorphous silica and largely crystalline hafnia", "design": {"dopant": "Ga", "codopant": "Sc", "share": 50}, "added_cations_1e14_per_cm2": {"Ga": 3.63, "Sc": 3.63}, "method": "Learned potentials made this structure. NEP89 quenched the two films, and PET-MAD relaxed them, and then, with every mass set to 25 u, melted the middle of the stack at 5000 K, held it at 3200 K for 4.5 ps, cooled it to 1400 K in 9 ps and then to 100 K, and relaxed it. r²SCAN at 500 eV (PAW, Γ point, dipole correction) then relaxed it for up to 12 steps, towards 0.12 eV/Å. Atoms tagged 0 stayed where the potentials put them, and those tagged 2 moved as one body. The undoped stacks' and crystalline oxides' values were calculated beforehand in the DFT code, with the same PAW files. A threshold shift is the vacuum step of a blank, which is the same stack with a layer of HfO₂, less this stack's.", "check_against_measurements": "This method missed its check: for six elements, differences between mean shifts were 0.32 V off, where 0.25 was allowed and predicting no change gives 0.44. That supports a large change's direction, and not its size. The other quantities are unchecked. No measured shift was compared for Ga. Measured with Sc alone, in other stacks: −0.05 V for a whole film of its oxide, with fixed charge taken out (Adachi et al., ECS Transactions 11(4), 157, 2007).", "limits": "There is no silicon channel, gate metal or fixed charge, and the layer was put at the interface by hand. The potentials have no explicit long-range electrostatics. PET-MAD's energies favour large dipoles more than r²SCAN's do, so it probably exaggerates differences between layers. The slab's free faces can set its gap. The melt's height is fixed by an assumed volume for each oxide, which the added thickness mostly repeats.", "note": "This is one small glass. Its step scatters from glass to glass by 0.6 to 1.2 V, depending on the layer, so only the mean of many is a prediction. A state's shares are as the DFT code divides it among the atoms, and another division would give other shares.", "zero_of_the_shifts": "The blank only adds HfO₂ to HfO₂, which should shift nothing, yet its vacuum step lies 0.26 ± 0.05 V from that of the stack with no layer, for an unknown cause. So the zero of these shifts is unsure by about that much, and those from the blank were mostly more negative than the measured ones. This layer's mean shift is negative from the blank and positive from the stack with no layer, so the calculation doesn't show which way it moves a threshold.", "threshold_shift_of_all_cells_V": {"mean": -0.052, "standard_error": 0.061, "cells": 126, "mean_from_the_stack_with_no_layer": 0.207}, "r2SCAN": {"vacuum_step_hafnia_less_silica_eV": -1.234, "slab_gap_eV": 4.1, "highest_filled_state_shares": {"Si": 0.01, "O": 0.94, "Hf": 0.03, "Ga": 0.0, "Sc": 0.02}, "lowest_empty_state_shares": {"Si": 0.06, "O": 0.56, "Hf": 0.07, "Ga": 0.24, "Sc": 0.07}, "threshold_shift_V": -0.239, "largest_force_left_eV_per_angstrom": 0.063, "dopants": {"Ga": {"effective_coordination_number": 3.81, "oxygen_bond_angstrom": 1.849, "share_of_its_oxygens_on_Si": 0.46, "share_of_its_oxygens_on_Hf": 0.46}, "Sc": {"effective_coordination_number": 4.68, "oxygen_bond_angstrom": 2.073, "share_of_its_oxygens_on_Si": 0.11, "share_of_its_oxygens_on_Hf": 0.84}}, "Si_O_Si_bridges": 44, "oxygens_on_one_Si": 8, "O_O_bonds": 0}, "structure_from_the_learned_potentials": {"cell_angstrom": [10.5, 10.5, 29.0], "elements": "Si Si O O O O O Si O O Si O O O Si O O O Si O O Si Si O O O O Si O O O O Si O Si O Si O Si O O O O O Si O Si Si Si O O Si Si O O O O O O Si O O O O O Si O Si Si O Si O O O O Hf O Hf Hf Hf O O O O O O Hf Hf Hf O O O Hf Hf Hf O O O O O Hf O O O O Hf Hf O O Hf O Hf O O O Hf Hf O O O Hf Hf O O Hf O Hf Hf O Hf O Hf O O O O O O O O O O O O Ga O Ga Sc O O Sc Ga O Sc O O Ga O O O O Sc O O", "tags": "00011101010000001100100100011011000111101101111110000000010110110001011022212212211211211212211211212222111122221212121212111122212211111111222211111111111111111111", "positions_angstrom": [[7.484, 8.54, 6.4], [7.099, 0.85, 6.388], [1.597, 6.34, 6.057], [5.168, 10.47, 11.82], [5.335, 4.527, 12.332], [7.998, 0.106, 11.702], [4.735, 9.194, 9.066], [1.389, 6.102, 12.248], [6.748, 2.186, 5.522], [0.182, 0.72, 11.252], [2.865, 2.581, 6.525], [6.34, 3.605, 7.632], [8.898, 7.745, 6.446], [1.711, 3.65, 6.088], [1.023, 4.974, 6.699], [5.766, 0.5, 7.288], [2.73, 5.218, 12.393], [7.918, 4.668, 12.101], [5.43, 6.338, 6.163], [4.28, 2.982, 5.885], [6.565, 2.353, 11.486], [6.027, 9.98, 8.538], [9.657, 0.68, 8.218], [9.666, 2.947, 11.559], [5.428, 6.012, 7.778], [2.886, 7.628, 8.014], [1.308, 4.886, 8.301], [3.798, 4.028, 12.097], [9.764, 5.046, 10.112], [9.919, 5.189, 6.507], [6.561, 0.452, 9.677], [3.416, 2.73, 13.0], [6.574, 5.019, 8.415], [10.076, 2.051, 9.013], [5.82, 3.424, 6.092], [1.518, 2.918, 10.359], [6.545, 0.737, 11.256], [2.751, 9.956, 12.925], [3.77, 6.264, 15.248], [6.456, 7.503, 5.734], [3.266, 1.057, 10.474], [0.04, 5.227, 12.608], [7.07, 8.876, 7.948], [4.028, 7.482, 14.256], [6.577, 4.001, 11.451], [6.514, 4.656, 9.966], [9.45, 4.538, 11.625], [3.552, 10.281, 11.454], [9.444, 10.144, 11.041], [3.097, 2.569, 8.124], [2.08, 8.963, 5.928], [1.762, 10.338, 6.759], [2.645, 7.499, 6.41], [8.332, 1.097, 7.408], [2.472, 10.2, 8.202], [7.482, 9.965, 5.588], [10.321, 6.966, 8.458], [1.35, 6.465, 10.637], [4.007, 6.961, 5.72], [0.507, 5.831, 9.406], [4.703, 6.211, 16.586], [2.395, 1.121, 6.004], [9.356, 10.067, 9.395], [3.884, 3.611, 10.5], [0.201, 0.15, 7.088], [9.241, 6.435, 7.337], [7.943, 5.784, 8.028], [0.122, 2.17, 10.538], [3.154, 8.936, 8.936], [1.357, 7.331, 13.322], [2.971, 2.5, 9.765], [5.884, 4.93, 5.436], [5.674, 4.202, 21.548], [5.677, 7.702, 21.541], [8.202, 0.709, 21.742], [0.185, 7.754, 19.446], [8.199, 7.707, 21.739], [4.418, 0.702, 23.125], [5.449, 0.711, 19.458], [9.668, 4.205, 23.137], [2.948, 7.699, 21.732], [4.291, 9.639, 19.703], [4.332, 5.913, 19.622], [0.427, 0.715, 21.544], [1.444, 4.247, 17.89], [1.571, 5.962, 19.856], [4.419, 4.2, 23.131], [8.128, 2.445, 18.209], [2.893, 9.489, 18.207], [5.708, 2.454, 23.505], [7.394, 5.522, 15.875], [0.423, 4.202, 21.554], [9.668, 7.705, 23.126], [8.531, 6.222, 17.243], [0.128, 4.33, 19.428], [3.268, 2.448, 23.56], [1.577, 9.498, 19.84], [9.561, 2.497, 19.645], [0.459, 9.457, 23.488], [10.058, 2.393, 15.575], [1.836, 9.453, 22.021], [0.426, 7.701, 21.543], [2.952, 0.705, 21.735], [3.269, 9.45, 23.546], [9.556, 6.104, 19.202], [0.143, 0.712, 19.44], [5.469, 4.213, 19.456], [3.988, 4.144, 17.84], [8.518, 5.96, 23.559], [9.671, 0.706, 23.129], [5.678, 0.712, 21.546], [1.832, 2.452, 22.034], [9.34, 0.738, 17.72], [5.707, 9.453, 23.493], [4.041, 0.755, 17.692], [7.084, 5.955, 22.03], [2.81, 2.505, 18.164], [8.199, 4.206, 21.751], [9.604, 8.158, 17.24], [3.269, 5.955, 23.557], [5.655, 7.625, 19.406], [7.086, 9.457, 22.029], [1.586, 2.465, 19.829], [7.122, 7.686, 17.952], [0.757, 7.783, 15.943], [6.918, 2.368, 19.887], [4.416, 7.7, 23.12], [1.831, 5.95, 22.033], [8.52, 9.456, 23.557], [3.013, 6.026, 18.108], [0.458, 5.957, 23.505], [7.084, 2.456, 22.036], [1.51, 7.72, 17.908], [9.544, 9.442, 19.616], [6.832, 9.511, 19.831], [2.485, 9.234, 16.073], [6.768, 5.887, 19.923], [5.2, 10.135, 15.061], [6.712, 0.769, 17.678], [4.317, 2.424, 19.625], [8.52, 2.455, 23.564], [5.707, 5.954, 23.497], [0.46, 2.452, 23.508], [2.948, 4.201, 21.748], [5.37, 0.873, 16.304], [10.167, 6.032, 15.948], [3.572, 2.957, 14.786], [0.462, 0.812, 16.018], [0.287, 9.507, 14.765], [10.053, 8.891, 11.831], [0.347, 4.072, 16.132], [0.919, 9.11, 13.015], [5.209, 2.545, 15.6], [8.115, 9.472, 18.175], [6.656, 3.832, 17.841], [2.263, 6.248, 15.935], [3.722, 9.23, 14.646], [1.454, 0.728, 17.866], [2.875, 9.029, 10.565], [9.325, 4.107, 17.663], [2.216, 2.536, 15.977], [5.761, 4.533, 16.142], [4.006, 7.842, 18.157], [4.104, 4.763, 14.714]]}, "structure_after_r2SCAN": {"cell_angstrom": [10.5, 10.5, 29.0], "elements": "Si Si O O O O O Si O O Si O O O Si O O O Si O O Si Si O O O O Si O O O O Si O Si O Si O Si O O O O O Si O Si Si Si O O Si Si O O O O O O Si O O O O O Si O Si Si O Si O O O O Hf O Hf Hf Hf O O O O O O Hf Hf Hf O O O Hf Hf Hf O O O O O Hf O O O O Hf Hf O O Hf O Hf O O O Hf Hf O O O Hf Hf O O Hf O Hf Hf O Hf O Hf O O O O O O O O O O O O Ga O Ga Sc O O Sc Ga O Sc O O Ga O O O O Sc O O", "tags": "00011101010000001100100100011011000111101101111110000000010110110001011022212212211211211212211211212222111122221212121212111122212211111111222211111111111111111111", "positions_angstrom": [[7.484, 8.54, 6.4], [7.099, 0.85, 6.388], [1.597, 6.34, 6.057], [5.282, 10.452, 11.76], [5.442, 4.576, 12.179], [8.093, 0.076, 11.678], [4.735, 9.194, 9.066], [1.501, 6.163, 12.182], [6.748, 2.186, 5.522], [0.255, 0.695, 11.212], [2.865, 2.581, 6.525], [6.34, 3.605, 7.632], [8.898, 7.745, 6.446], [1.711, 3.65, 6.088], [1.023, 4.974, 6.699], [5.766, 0.5, 7.288], [2.833, 5.269, 12.311], [8.029, 4.644, 12.116], [5.43, 6.338, 6.163], [4.28, 2.982, 5.885], [6.684, 2.34, 11.468], [6.027, 9.98, 8.538], [9.657, 0.68, 8.218], [9.806, 2.951, 11.601], [5.428, 6.012, 7.778], [2.886, 7.628, 8.014], [1.308, 4.886, 8.301], [3.906, 4.105, 11.941], [9.831, 5.044, 10.137], [9.919, 5.189, 6.507], [6.63, 0.443, 9.649], [3.557, 2.751, 12.756], [6.574, 5.019, 8.415], [10.076, 2.051, 9.013], [5.82, 3.424, 6.092], [1.589, 2.881, 10.356], [6.656, 0.725, 11.226], [2.927, 10.053, 12.823], [4.182, 6.304, 14.863], [6.456, 7.503, 5.734], [3.447, 1.105, 10.384], [0.175, 5.273, 12.596], [7.07, 8.876, 7.948], [4.363, 7.496, 13.812], [6.715, 3.984, 11.415], [6.65, 4.629, 9.943], [9.568, 4.54, 11.657], [3.679, 10.333, 11.361], [9.522, 10.105, 11.003], [3.097, 2.569, 8.124], [2.08, 8.963, 5.928], [1.762, 10.338, 6.759], [2.645, 7.499, 6.41], [8.332, 1.097, 7.408], [2.472, 10.2, 8.202], [7.482, 9.965, 5.588], [10.321, 6.966, 8.458], [1.41, 6.512, 10.581], [4.007, 6.961, 5.72], [0.532, 5.846, 9.395], [5.214, 6.3, 16.116], [2.395, 1.121, 6.004], [9.392, 10.046, 9.369], [3.926, 3.739, 10.34], [0.201, 0.15, 7.088], [9.241, 6.435, 7.337], [7.943, 5.784, 8.028], [0.182, 2.159, 10.522], [3.154, 8.936, 8.936], [1.532, 7.423, 13.224], [3.04, 2.539, 9.734], [5.884, 4.93, 5.436], [6.237, 4.27, 21.099], [6.239, 7.77, 21.093], [8.764, 0.776, 21.294], [0.666, 7.838, 19.026], [8.762, 7.775, 21.29], [4.98, 0.77, 22.677], [5.988, 0.772, 19.015], [10.23, 4.272, 22.688], [3.51, 7.767, 21.284], [4.838, 9.687, 19.256], [4.868, 5.974, 19.19], [0.99, 0.783, 21.095], [1.926, 4.297, 17.473], [2.111, 6.016, 19.425], [4.982, 4.268, 22.682], [8.659, 2.516, 17.754], [3.393, 9.544, 17.795], [6.27, 2.522, 23.056], [7.867, 5.571, 15.483], [0.986, 4.27, 21.106], [10.23, 7.773, 22.677], [8.968, 6.27, 16.882], [0.629, 4.403, 19.012], [3.831, 2.516, 23.111], [2.104, 9.554, 19.425], [10.091, 2.564, 19.196], [1.022, 9.525, 23.04], [10.463, 2.525, 15.21], [2.399, 9.521, 21.572], [0.988, 7.769, 21.095], [3.514, 0.773, 21.286], [3.832, 9.518, 23.098], [10.077, 6.17, 18.828], [0.658, 0.775, 19.029], [5.99, 4.272, 19.01], [4.479, 4.214, 17.415], [9.081, 6.028, 23.11], [10.234, 0.774, 22.68], [6.241, 0.78, 21.097], [2.394, 2.52, 21.585], [9.856, 0.801, 17.291], [6.27, 9.521, 23.044], [4.55, 0.812, 17.268], [7.646, 6.023, 21.582], [3.315, 2.561, 17.764], [8.762, 4.273, 21.302], [10.077, 8.202, 16.918], [3.832, 6.023, 23.108], [6.149, 7.699, 18.96], [7.649, 9.525, 21.58], [2.119, 2.529, 19.414], [7.581, 7.777, 17.504], [1.187, 7.846, 15.587], [7.468, 2.424, 19.434], [4.979, 7.768, 22.672], [2.394, 6.017, 21.584], [9.083, 9.524, 23.108], [3.486, 6.086, 17.723], [1.021, 6.025, 23.056], [7.646, 2.524, 21.587], [1.998, 7.783, 17.521], [10.055, 9.532, 19.213], [7.374, 9.59, 19.392], [2.928, 9.262, 15.704], [7.316, 5.945, 19.443], [5.636, 10.122, 14.682], [7.228, 0.822, 17.213], [4.854, 2.48, 19.195], [9.082, 2.523, 23.116], [6.27, 6.022, 23.049], [1.022, 2.52, 23.059], [3.511, 4.269, 21.299], [5.87, 0.899, 15.878], [10.603, 6.109, 15.6], [3.974, 2.949, 14.498], [0.896, 0.94, 15.671], [0.599, 9.644, 14.56], [10.182, 8.855, 11.75], [0.8, 4.181, 15.734], [1.119, 9.218, 12.822], [5.664, 2.562, 15.159], [8.63, 9.537, 17.739], [7.136, 3.858, 17.383], [2.707, 6.308, 15.598], [4.139, 9.235, 14.308], [1.963, 0.769, 17.478], [2.883, 9.083, 10.553], [9.792, 4.211, 17.278], [2.632, 2.519, 15.658], [6.218, 4.586, 15.709], [4.493, 7.887, 17.73], [4.424, 4.757, 14.425]]}, "run_times": ["melt and quench of 2 cells with the learned potential PET-MAD, 64 runs (164 atoms): 2,582 to 6,351 s each on 4 vCPUs (AMD EPYC, Intel Xeon).", "r²SCAN relaxation, 127 runs (164 atoms): 113 to 1,102 s each on 16 vCPUs (AMD EPYC, Intel Xeon).", "HSE06 single point, 4 runs (164 atoms): 692 to 893 s each on 16 vCPUs (AMD EPYC, Intel Xeon)."]}